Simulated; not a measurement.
{"formula": "C9H11AlO2S", "space_group": "P-1", "property": "orbital make-up of the electronic states", "method": {"name": "r²SCAN+rVV10, with Löwdin's projections of the states", "program": "our DFT code", "known_error": "In our tests on 61 crystals, our DFT code and VASP agreed within 0.05 eV on a centre and 1 point on a share nine times in ten, but another choice of orbitals often changes a share by 10 to 60% of itself, and typically moves a centre by 0.1 eV, or by 0.3 for an early metal's d and 0.7 for a metal's p."}, "notes": ["Our DFT code projects the states on free atoms' orbitals, made orthogonal by Löwdin's method, and our own script averages over energy, so counts and shares are approximate.", "A shell's centre is the mean energy of the middle 80% of its filled states, over all its element's atoms, and its marks are the means around their 10% and 90% points. Its count includes its share of the bonds, so a formally empty shell has one too.", "Energies are from the valence-band top, and states are counted down to −12 eV. A shell may have gaps between its marks, so its centre is a mean and needn't be a level. Weight in a distant band can pull a mark far out, and the centre too.", "The shares of the highest filled and the lowest empty state are means over any states that are degenerate with them. Those within 0.3 eV can differ, since a flatter band nearby can outweigh that state.", "The rest of the states lies in shells that aren't named, such as most elements' outer s, or in no orbital, as between the atoms.", "The remaining notes are on the crystal's structure and ground state.", "In a crystal of molecules, the gap in r²SCAN+rVV10 was typically 35 to 45% narrower than by G₀W₀ in our tests."], "caution": "Some of these results are doubtful; see the notes after them.", "structure": {"cell": {"a": 7.187, "b": 7.716, "c": 9.562, "alpha": 98.09, "beta": 90.55, "gamma": 109.2}, "sites": [["Al", "2i", 0.211, 0.1127, 0.3603], ["H", "2i", 0.005, -0.0153, 0.1212], ["H", "2i", 0.0307, 0.6956, 0.0561], ["H", "2i", 0.0725, 0.2273, 0.1567], ["H", "2i", 0.1222, 0.9113, 0.7551], ["H", "2i", 0.319, 0.8094, 0.9136], ["H", "2i", 0.3937, 0.5679, 0.3574], ["H", "2i", 0.3196, 0.3255, 0.7884], ["H", "2i", 0.3554, 0.2016, 1.009], ["H", "2i", 0.4334, 0.8289, 0.5509], ["H", "2i", 0.4326, 0.6926, 0.6844], ["H", "2i", 0.4743, 0.9326, 0.7288], ["C", "2i", 0.0202, 0.257, 0.5782], ["C", "2i", 0.0239, 0.1012, 0.2059], ["C", "2i", 0.1742, 0.6943, 0.0906], ["C", "2i", 0.1958, 0.6279, 0.2159], ["C", "2i", 0.3362, 0.757, 0.0105], ["C", "2i", 0.3781, 0.6204, 0.2602], ["C", "2i", 0.4943, 0.1721, 0.3481], ["C", "2i", 0.461, 0.3182, 0.8216], ["C", "2i", 0.5185, 0.7504, 0.0542], ["O", "2i", 0.1214, 0.8931, 0.4297], ["O", "2i", 0.1733, 0.2787, 0.5087], ["S", "2i", 0.0159, 0.4586, 0.6874]], "relaxed_in": "r²SCAN+rVV10", "starting_structure": "a measured one from the Crystallography Open Database"}, "values": {"filled_shells": {"Al 3p": {"electrons_per_atom": 1.0, "centre_eV": -4.59, "lower_mark_eV": -10.9, "upper_mark_eV": -0.1}, "H 1s": {"electrons_per_atom": 0.8, "centre_eV": -5.32, "lower_mark_eV": -11.0, "upper_mark_eV": -2.6}, "C 2p": {"electrons_per_atom": 2.9, "centre_eV": -3.76, "lower_mark_eV": -8.2, "upper_mark_eV": -0.6}, "O 2p": {"electrons_per_atom": 4.7, "centre_eV": -4.64, "lower_mark_eV": -9.0, "upper_mark_eV": -1.7}, "S 3p": {"electrons_per_atom": 3.9, "centre_eV": -2.62, "lower_mark_eV": -7.4, "upper_mark_eV": -0.7}}, "shares_within_0.3_eV_of_the_valence_band_top_percent": {"C 2p": 68, "Al 3p": 13, "H 1s": 6, "S 3p": 4, "O 2p": 4, "the rest": 5}, "shares_within_0.3_eV_of_the_conduction_band_bottom_percent": {"C 2p": 75, "O 2p": 7, "S 3p": 5, "Al 3p": 1, "H 1s": 1, "the rest": 11}, "shares_of_the_highest_filled_state_percent": {"C 2p": 66, "Al 3p": 13, "S 3p": 8, "H 1s": 5, "O 2p": 4, "the rest": 4}, "shares_of_the_lowest_empty_state_percent": {"C 2p": 76, "S 3p": 5, "O 2p": 4, "Al 3p": 1, "H 1s": 1, "the rest": 13}}, "ground_state": {"method": "r²SCAN+rVV10", "program": "our DFT code", "energy_above_hull_meV_per_atom": 262, "magnetic_order": "none"}, "notes_on_the_results": {"notes": ["What a shell has below the lowest energy that is counted, as in the 2s bands of N, O and F, is left out, so its count can be short. That limit may run through a band here, so the marks and centres of Al 3p and H 1s may depend on it.", "The remaining notes are on the crystal's structure and ground state.", "Its volume ends 7% smaller than in the measured structure from which it began. The calculation leaves out thermal and zero-point expansion."]}, "run_times": {"this_property": ["Our DFT code, r²SCAN+rVV10 single point with density of states (48 atoms, 48 k-points, 384-point k-mesh for the density of states): 61 s on 16 vCPUs (AMD EPYC)."]}}